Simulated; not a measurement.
{"solid": "Pd5Al3", "about": "A crystal that was calculated as a possible film or rival in conductors' atomic layer deposition. It may be unstable, or no solid at these temperatures. It was relaxed from a database's structure, with no shaking. No other forms were searched, so this needn't be the lowest or the usual one.", "method": "Plane-wave PAW DFT, with no Hubbard U or spin–orbit coupling. rev-vdW-DF2 made the structures, and the other functionals are single points on those. Each energy had a search for lower electronic states, and is extrapolated to no smearing. optB88-vdW is close kin to rev-vdW-DF2, so their agreement shows little, and RPBE has no dispersion, which leaves layered and molecular crystals strained or unbound. Every functional's thermal terms come from rev-vdW-DF2's harmonic phonons (by phonopy), at a fixed volume, with no electronic, magnetic or configurational entropy. Melting, sublimation and other changes of phase are ignored.", "lab_check": "Against 26 measured enthalpies of formation of silicides and aluminides, the mean absolute error was 0.032 eV an atom (5.9% of the mean size) in rev-vdW-DF2, 0.046 (8.6%) in r²SCAN+rVV10, 0.049 (9.1%) in optB88-vdW and 0.026 (4.8%) in RPBE. In rev-vdW-DF2, 226 differences between them of over 0.1 eV an atom (0.29 on average) were 15% off, and 100% had the right sign. So rev-vdW-DF2 met our pass mark (0.07 eV an atom and 15%, with differences under 50% off and 85% right in sign). Other solids weren't checked.", "formation_in_eV_an_atom": {"from": "solid Pd and solid Al", "static_energy": {"rev-vdW-DF2": -0.846, "r²SCAN+rVV10": -0.849, "optB88-vdW": -0.841, "RPBE": -0.826}, "agreement_on_that": "The methods agree on the sign, and range over 0.02 eV an atom, or 3% of their mean.", "enthalpy_at_298_K": {"rev-vdW-DF2": -0.845, "r²SCAN+rVV10": -0.848, "optB88-vdW": -0.84, "RPBE": -0.825}, "free_energy_at_200_°C": {"rev-vdW-DF2": -0.844, "r²SCAN+rVV10": -0.847, "optB88-vdW": -0.839, "RPBE": -0.824}, "free_energy_at_300_°C": {"rev-vdW-DF2": -0.844, "r²SCAN+rVV10": -0.847, "optB88-vdW": -0.839, "RPBE": -0.824}, "free_energy_at_400_°C": {"rev-vdW-DF2": -0.844, "r²SCAN+rVV10": -0.846, "optB88-vdW": -0.838, "RPBE": -0.824}}, "in_rev-vdW-DF2": {"space_group": "Pbam (55)", "volume_in_Å³_an_atom": 14.46, "shortest_distances_in_Å": {"Al–Al": 3.12, "Al–Pd": 2.51, "Pd–Pd": 2.729}, "structure": {"cell": {"a_Å": 5.408, "b_Å": 10.565, "c_Å": 4.049, "alpha": 90.0, "beta": 90.0, "gamma": 90.0}, "fractional_positions": "Al 0.0000 0.0000 0.0000; Al 0.5000 0.5000 0.0000; Al 0.1615 0.3569 0.5000; Al 0.8385 0.6431 0.5000; Al 0.6615 0.1431 0.5000; Al 0.3385 0.8569 0.5000; Pd 0.1876 0.1056 0.5000; Pd 0.8124 0.8944 0.5000; Pd 0.6876 0.3944 0.5000; Pd 0.3124 0.6056 0.5000; Pd 0.0000 0.5000 0.0000; Pd 0.5000 0.0000 0.0000; Pd 0.9050 0.2326 0.0000; Pd 0.0950 0.7674 0.0000; Pd 0.4050 0.2674 0.0000; Pd 0.5950 0.7326 0.0000"}, "phonons": {"atoms_in_the_supercell": 64, "highest_in_cm⁻¹_with_no_LO–TO_splitting": 336, "zero_point_energy_in_eV_an_atom": 0.033, "entropy_at_298_K_in_J/K_a_mole_of_formula_units": 263.7}}, "doubts": ["All four functionals make solid Pd a weak ferromagnet, which the real metal isn't. The energies of formation count from that state."], "run_times": ["rev-vdW-DF2 relaxation of a crystal (16 atoms): 22 s on 16 vCPUs (AMD EPYC).", "rev-vdW-DF2 single point, with a search for lower electronic states (16 atoms): 27 s on 16 vCPUs (AMD EPYC).", "r²SCAN+rVV10 single point, with a search for lower electronic states (16 atoms): 45 s on 16 vCPUs (AMD EPYC).", "optB88-vdW single point, with a search for lower electronic states (16 atoms): 104 s on 16 vCPUs (Intel Xeon).", "RPBE single point, with a search for lower electronic states (16 atoms): 25 s on 16 vCPUs (AMD EPYC).", "rev-vdW-DF2 forces for phonopy's finite displacements, in the DFT code (64 atoms): 244 s on 16 vCPUs (AMD EPYC)."]}